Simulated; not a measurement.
{"formula": "C20H40CuN6O8", "space_group": "P-1", "property": "magnetic ground state among collinear orders", "method": {"name": "r²SCAN+rVV10", "program": "dft", "known_error": "On insulators without a U in our tests, it told rightly whether a magnet has a net moment or is an antiferromagnet in 124 of 135, missed measured ordered moments by 0.4 μB on average, and gave an order to 9 of 22 that really have none. Its competing phases and elements may have used any of our builds. Put on one zero, their energies agreed within 0.13 meV per atom in nine of ten, but about one magnetic run in fifty ended in another state."}, "notes": ["The moments are spins alone, and a site's is that within a sphere whose radius is about 0.4 of its atom's shortest bond.", "A label such as N1 counts that element's sites, in the structure's order.", "r²SCAN binds monovalent Cu in oxides too weakly against divalent Cu and the metal, by about 0.1 eV for each Cu atom in our test against measurement. So it makes Cu₂O unstable against CuO and Cu, though the real one is stable.", "Without a U, the gap in r²SCAN+rVV10 of a compound with moments on an open d shell can be several times too narrow."], "caution": "Some of these results are doubtful; see the notes after them.", "values": {"magnetic_order": "ferromagnetic", "kind_of_order_is_decided_in_this_method": false, "net_moment_μB_per_formula_unit": 1.0, "magnetisation_T": 0.019, "site_moments_μB": {"N1": 0.03, "N2": 0.03, "Cu": 0.64}, "list_of_orders": [{"order": "spins opposed in all of the Cu–Cu pairs at 6.02 Å, all at 8.44 Å and none at 13.17 Å", "energy_meV_per_magnetic_atom": -0.2}, {"order": "spins opposed in all of the Cu–Cu pairs at 6.02 Å, all at 8.44 Å and all at 13.17 Å", "energy_meV_per_magnetic_atom": -0.2}, {"order": "spins opposed in none of the Cu–Cu pairs at 6.02 Å, all at 8.44 Å and none at 13.17 Å", "energy_meV_per_magnetic_atom": -0.2}, {"order": "spins opposed in none of the Cu–Cu pairs at 6.02 Å, all at 8.44 Å and all at 13.17 Å", "energy_meV_per_magnetic_atom": -0.1}, {"order": "parallel spins", "energy_meV_per_magnetic_atom": 0}]}, "structure": {"cell": {"a": 6.025, "b": 8.441, "c": 13.17, "alpha": 73.23, "beta": 83.9, "gamma": 70.43}, "sites": [["N", "2i", 0.0393, 0.2339, 0.9839], ["N", "2i", 0.3339, 0.8596, 0.0503], ["N", "2i", 0.4836, 0.3056, 0.6253], ["H", "2i", -0.0552, 0.8569, 0.4345], ["H", "2i", 0.0684, 0.9147, 0.8006], ["H", "2i", 0.0982, 0.5383, 0.7651], ["H", "2i", 0.129, 0.2286, 0.047], ["H", "2i", 0.1259, 0.2718, 0.9143], ["H", "2i", 0.1181, 0.8016, 0.6124], ["H", "2i", 0.1936, 0.503, 0.0526], ["H", "2i", 0.2019, 0.3878, 0.5258], ["H", "2i", 0.2719, 0.3803, 0.7234], ["H", "2i", 0.2094, 0.7846, 0.2879], ["H", "2i", 0.2817, 0.9725, 0.815], ["H", "2i", 0.2741, 0.6534, 0.942], ["H", "2i", 0.2569, 0.6627, 0.1721], ["H", "2i", 0.2387, 0.4164, 0.3348], ["H", "2i", 0.2876, 0.0977, 0.401], ["H", "2i", 0.3808, 0.9073, 0.1047], ["H", "2i", 0.4457, 0.8694, 0.9866], ["H", "2i", 0.4296, 0.9525, 0.6587], ["H", "2i", 0.5222, 0.5873, 0.103], ["H", "2i", 0.4789, 0.6332, 0.7252], ["Cu", "1a", 0, 0, 0], ["C", "2i", 0.1331, 0.8026, 0.4475], ["C", "2i", 0.1982, 0.6373, 0.0221], ["C", "2i", 0.2293, 0.7739, 0.5449], ["C", "2i", 0.2833, 0.1647, 0.2316], ["C", "2i", 0.2826, 0.7616, 0.3645], ["C", "2i", 0.3413, 0.6761, 0.0941], ["C", "2i", 0.3926, 0.3315, 0.5315], ["C", "2i", 0.3953, 0.1448, 0.3346], ["C", "2i", 0.414, 0.3188, 0.3414], ["C", "2i", 0.4732, 0.7063, 0.5565], ["O", "2i", 0.0639, 0.2385, 0.2216], ["O", "2i", 0.1089, 0.011, 0.812], ["O", "2i", 0.1518, 0.4121, 0.7775], ["O", "2i", 0.4162, 0.1079, 0.1599]], "relaxed_in": "r²SCAN+rVV10", "starting_structure": "a measured one from the Crystallography Open Database"}, "ground_state": {"method": "r²SCAN+rVV10", "program": "dft", "energy_above_hull_meV_per_atom": 113}, "notes_on_the_results": {"notes": ["By their coarse meshes of k-points, the list's energies can be several meV off.", "The lowest orders that were compared lie within 1 meV per magnetic atom of each other, so in this method the crystal would order only below about 10 K, if at all, unless other pairs of spins couple more strongly.", "Its volume ends 8% smaller than in the measured structure from which it began. The calculation leaves out thermal and zero-point expansion.", "The magnetic order is undecided, since the lowest states are too close to rank with confidence. One of them has opposed spins and no net moment, and the values are for another.", "No state is clearly lower than this one, of those found from nine collinear starts. The list's distances and energies, per Cu, are from rougher runs with fewer k-points, on the structure relaxed from parallel spins. With the full k-points, and relaxed only where that promised a gain, the best other state lies 0.2 meV per Cu lower. That is so slight that parallel spins are shown by convention. The gap depends on the order: in r²SCAN+rVV10 and on the same k-points, another state, with opposed spins and no net moment, has a gap that is 0.09 eV wider. The list leaves out further states, from 0.0 up."]}}